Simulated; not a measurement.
{"formula": "Zr5Ga", "space_group": "P-62m", "property": "optical response and colour of a metal", "method": {"name": "r²SCAN", "program": "dft", "known_error": "In our tests on 21 metals, its reflectance near 633 nm missed the measured one by 4 percentage points in the median, but by 19 to 28 in copper, TiN and AuAl₂, and in an earlier test by 38 in VN."}, "notes": ["The spectrum is that of independent particles, without local fields or spin–orbit coupling. The free electrons' damping isn't calculated, but taken as 0.1 eV. The transitions between bands are smeared by 0.1 eV, and their lifetimes, which would smooth peaks and dips, are left out.", "A reflectance is a flat surface's at normal incidence, and the colour is that of its mirror reflection in daylight. They and ε are means over polarisations. The film is free-standing and has that mean ε, and the sunlight is AM1.5G. The sphere is far smaller than the wavelength, and a value for a range is a mean over photon energy.", "The lowest plasmon is taken as the first energy at which ε₁ rises through zero with an ε₂ under 2, or under 5 if that zero is sharp. The strongest peak of energy loss can lie far higher. Over 8 eV ε₁ often grazes zero, so the plasmon can be many eV wide, and another zero could have counted. Its energy hasn't been tested against measurement."], "caution": "The crystal's structure or ground state is in some doubt; see the notes after the results.", "values": {"unscreened_plasma_energy_of_free_electrons_eV": 2.48, "least_unscreened_plasma_energy_over_polarisations_eV": 2.29, "polarisation_of_plasmon_and_onset": "along c", "lowest_plasmon_eV": 16.28, "interband_onset_eV": null, "reflectance_percent": {"450 nm": 56, "550 nm": 60, "633 nm": 64, "650 nm": 64}, "permittivity_at_633_nm": {"ε1": -5.8, "ε2": 31}, "interband_ε2": {"0.5 eV": 72, "0.75 eV": 62, "1 eV": 55, "1.25 eV": 47, "1.5 eV": 35, "2 eV": 29, "3 eV": 17, "5 eV": 8.8}, "plasmonic_quality_−ε1/ε2_at_633_nm": 0.19, "colour_CIELAB": {"L*": 82, "a*": 0, "b*": 4, "C*": 4}, "sunlight_absorbed_by_an_opaque_piece_percent": 38, "daylight_through_a_10_nm_film_percent": 17, "width_of_hyperbolic_range_eV": 0.0, "absorption_of_a_small_sphere_in_water_um2_per_um3": {"400 to 700 nm": 13, "700 to 1350 nm": 3.5}, "mean_interband_ε2_from_800_to_2500_nm": 54}, "structure": {"cell": {"a": 5.476, "c": 5.056}, "sites": [["Zr", "2c", "1/3", "2/3", 0], ["Zr", "3g", 0.3154, 0, 0.5], ["Ga", "1a", 0, 0, 0]], "relaxed_in": "r²SCAN", "starting_structure": "a calculated one from the Open Quantum Materials Database"}, "ground_state": {"method": "r²SCAN", "program": "dft", "energy_above_hull_meV_per_atom": 117, "magnetic_order": "none"}, "notes_on_the_results": {"notes": ["The free electrons' plasma energy is 2.48 eV (2.3 across c and 2.8 along c). The plasmon is given for light polarised along c, where the crystal conducts best. That polarisation's ε₁ first rises through zero at 0.27 eV, but with an ε₂ of 67 that is too damped to count as a plasmon. The lowest zero that is sharp, or has little loss, is the plasmon at 16.28 eV.", "Up to 8 eV, the mean ε₂ of the transitions between bands has a local peak of 73 at 0.6 eV. For light polarised along c, the ε₂ of the transitions between bands is already over 1 at 0.3 eV, the lowest energy that is looked at, so no onset is given. A clear window, in which it stays under 1 just above the plasmon, is looked for only where the plasmon lies under 5 eV.", "At 633 nm, depending on the polarisation, it reflects 62% across c and 68% along c, a contrast of 6 points.", "The absorption of a small sphere of it in water has no strong, clear peak between 0.5 and 5 eV, but rises to 60 μm² per μm³ by 5 eV. The sphere's plasmon needs ε₁ near −3.5 and a small ε₂.", "From 1.19 eV to 1.58 eV, ε₁ is negative for one polarisation and positive for another. But to count as hyperbolic it has to be larger in size than ε₂ in both, and no such range is 0.05 eV wide. Within that stretch it comes nearest at 1.25 eV, where ε is 3.2 + 46i across c and −3.5 + 51i along c.", "The remaining notes are on the crystal's structure and ground state.", "Another structure of this formula, one from Alexandria in space group Cmmm, lies 47 meV per atom below the crystal."]}, "run_times": {"this_property": ["r²SCAN single point with independent-particle optics (6 atoms, 576 k-points, 101 bands, k·p interpolation between the k-points): 75 s on 4 vCPUs (Intel Xeon)."]}}